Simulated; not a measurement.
{"formula": "Sc5GeS4", "space_group": "I4/m", "property": "Bader charges", "method": {"name": "r²SCAN, with Bader's analysis of the density", "program": "our DFT code", "known_error": "In our tests on over 100 crystals, our DFT code's and VASP's mean charges of an element differed by 0.01 e in the median, and by about 0.3 e at most, in perchlorates, where our DFT code's match a calculation with all the electrons."}, "notes": ["A Bader charge is not an oxidation state: in a salt it's usually smaller, and in an alloy it also counts how the atoms share the space.", "Our own script averages the atoms' charges, and gives any maximum of the density on a bond between two like atoms of a non-metal or metalloid to those atoms.", "Electrons between the atoms, as in an electride, count as an atom's unless the density has a maximum there."], "structure": {"cell": {"a": 8.351, "c": 5.269}, "sites": [["Sc", "2a", 0, 0, 0], ["Sc", "8h", 0.2007, 0.4003, 0], ["Ge", "2b", 0, 0, 0.5], ["S", "8h", 0.0998, 0.6986, 0]], "relaxed_in": "r²SCAN", "starting_structure": "a calculated one from the Alexandria database"}, "values": {"mean_charges_e": {"Sc": 1.64, "Ge": -1.92, "S": -1.57}, "mean_basin_volumes_Å3": {"Sc": 10.9, "Ge": 28.6, "S": 25.2}}, "ground_state": {"method": "r²SCAN", "program": "our DFT code", "energy_above_hull_meV_per_atom": 5, "magnetic_order": "none"}, "run_times": {"this_property": ["Our DFT code, r²SCAN single point with Bader charges (10 atoms, 500 k-points): 15 s on 4 vCPUs (AMD EPYC)."]}}